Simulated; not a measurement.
{"formula": "PtSb2", "space_group": "Pa-3", "property": "relaxed structure and formation energy", "method": {"name": "r²SCAN", "program": "our DFT code", "known_error": "On compounds other than oxides and halides in our tests, it missed measured formation enthalpies by 0.06 eV per atom and volumes by 1.6% on average. Its competing phases and elements may have used one too. Put on one zero, their energies agreed within 0.13 meV per atom in nine of ten, but about one magnetic run in fifty ended in another state."}, "notes": ["A learned potential took the relaxation's first steps, and DFT finished it. No distortion of lower symmetry was looked for, except any that an order of spins or orbitals brings, so the crystal may be unstable against one.", "The values with spin–orbit coupling rest on a further run, with no atom moved. All the others leave it out. In our tests on six compounds, our DFT code and VASP differed by 0.01 eV per atom on average in the coupling's effect on the formation energy.", "The hull is built from a list of measured and predicted phases of these elements, in the same method. Most of those were relaxed by a learned potential and then loosely by DFT, which in a few left the potential's cell as it was.", "In our tests the cohesive energies of 22 transition metals missed by 0.4 eV per atom on average, and a compound carries its elements' errors in proportion.", "The formation energy is relative to fcc Pt and rhombohedral Sb."], "caution": "Some of these results are doubtful; see the notes after them.", "values": {"formation_energy_eV_per_atom": -0.53, "energy_above_hull_meV_per_atom": 0, "cohesive_energy_eV_per_atom": 4.12, "band_gap_eV": 0.0, "states_at_fermi_level_per_eV_per_atom": 0.04, "unenhanced_sommerfeld_coefficient_mJ_per_K2_per_mol_of_atoms": 0.11, "density_g_per_cm3": 10.59, "volume_Å3_per_atom": 22.93, "magnetic_order": "none", "formation_energy_with_spin_orbit_eV_per_atom": -0.516, "band_gap_with_spin_orbit_eV": 0.0, "states_at_fermi_level_with_spin_orbit_per_eV_per_atom": 0.04, "dimensions_of_bonding": 3, "is_polar": false, "nearest_neighbours_Å": {"Pt–Sb": 2.7}, "neighbours": {"Pt": "6 Sb at 2.70 Å [octahedron, angles 85 to 95°]", "Sb": "3 Pt at 2.70 Å and 1 Sb at 2.81 Å"}, "lowest_mixture_of_other_formulas": [{"formula": "PtSb3", "space_group": "Im-3", "share_of_atoms": 0.667, "formation_energy_eV_per_atom": -0.307, "structure_is_by_analogy": true}, {"formula": "PtSb", "space_group": "P6_3/mmc", "share_of_atoms": 0.333, "formation_energy_eV_per_atom": -0.429, "structure_is_from": "the Materials Project"}], "energy_above_that_mixture_meV_per_atom": -183}, "measured": ["Measured at an unlisted temperature: a = 6.442 Å (Zeitschrift für anorganische und allgemeine Chemie, 1994; COD 9012348). The relaxed volume is 2.9% larger. In the measured cell, the relaxed fractional coordinates put every atom within 0.01 Å of its measured place.", "The measured enthalpy of formation is −0.556 eV per atom, at 298 K, by direct synthesis calorimetry, taken here to be of the form with space group Pa-3 (Osadchii et al., Geochemistry International, 2017).", "The measured band gap is 0.11 eV, at about 10 K, taken here to be of the form with space group Pa-3 (quoted by Saeed et al., arXiv:1402.4256, 2014).", "The measured melting point is 1499 K (quoted by Waldrop, thesis, 2017).", "A measured enthalpy of formation is usually for about 298 K, and from the elements in their standard states. It includes zero-point motion and the heat that the compound and its elements take up from 0 K, which a calculated formation energy leaves out.", "A measured gap includes the effects of vibrations and of spin–orbit coupling, which usually narrow it, and an optical one is lower again by the exciton's binding. Where the gap is indirect, a value that isn't said to be direct or indirect may be the lowest direct gap.", "Measured: band gap 0.1 eV (indirect, approximate, optical absorption).", "Measured: band gap 0.11 eV (pyrite).", "Measured: band gap 0.11 eV (pyrite, little temperature dependence up to room temperature).", "Measured: density 10.964 g/cm³ (300 K).", "Measured: density 10.91 g/cm³ (geversite, from X-ray cell).", "Measured: density 10.91 g/cm³ (geversite, pyrite type).", "Measured: formation enthalpy -161 kJ/mol, or -0.556 eV per atom (at 298 K, by direct synthesis calorimetry).", "Measured: formation enthalpy -161 kJ/mol (at 298 K, by direct synthesis calorimetry).", "Measured: formation enthalpy -159.6 kJ/mol (powder, high-temperature direct synthesis calorimetry).", "Measured: volume 22.28 Å³/atom (diffraction)."], "structure": {"cell": {"a": 6.504}, "sites": [["Pt", "4a", 0, 0, 0], ["Sb", "8c", 0.3755, 0.3755, 0.3755]], "relaxed_in": "r²SCAN", "before_relaxation": {"source": "a measured one from the Crystallography Open Database", "space_group": "Pa-3", "cell": {"a": 6.442}, "sites": [["Pt", "4a", 0, 0, 0], ["Sb", "8c", 0.3753, 0.3753, 0.3753]]}}, "notes_on_the_results": {"notes": ["The states at the Fermi level are averaged over about 0.1 eV. Its bands overlap so little that this average may be what gives it most of them, so they and the Sommerfeld coefficient are only rough.", "Another structure of this formula, one built by analogy with a form of PtBi₂, in space group Pbca, lies 1 meV per atom above the crystal, which counts as a tie, and its volume is about 2% larger.", "The relaxed crystal is itself among the listed phases, one from the Materials Project, and the Materials Project or the COD lists a sample in its space group.", "No lower state came from starting with parallel spins.", "Any gap is under 0.05 eV, as the valence and conduction bands touch or nearly do.", "With spin–orbit coupling any gap is at most 0.01 eV.", "Its bands, in r²SCAN, touch or overlap only slightly, and that functional can close a real gap."]}, "run_times": {"relaxation_and_ground_state": ["Our DFT code, r²SCAN single point, 5 runs (12 atoms): from 6 s (128 k-points, light settings) to 17 s (432 k-points) on 4 vCPUs (AMD EPYC), summing to 60 s.", "Our DFT code, r²SCAN relaxation, 2 runs (12 atoms): 11 s (5×5×5 k-mesh, 4 steps) and 12 s (128 k-points, 3 steps) on 4 vCPUs (AMD EPYC).", "Our DFT code, r²SCAN single point with band energies, 2 runs (12 atoms, 250 k-points): 6 s (bands at 59 k-points) and 12 s (bands at 164 k-points) on 16 vCPUs (AMD EPYC).", "Our DFT code, r²SCAN single point with band energies, 2 runs (12 atoms, 250 k-points): 15 s (bands at 7 k-points) and 18 s (bands at 24 k-points) on 4 vCPUs (AMD EPYC).", "Our DFT code, r²SCAN single point with density of states (12 atoms, 5×5×5 k-mesh, 10×10×10 k-mesh for the density of states): 7 s on 16 vCPUs (AMD EPYC).", "Our DFT code, r²SCAN+SOC single point with density of states (12 atoms, 5×5×5 k-mesh, 10×10×10 k-mesh for the density of states): 2.1 min on 16 vCPUs (AMD EPYC).", "Our DFT code, r²SCAN+SOC single point with band energies, 2 runs (12 atoms, 5×5×5 k-mesh, bands at 10 k-points): 9 to 10 s each on 16 vCPUs (AMD EPYC).", "Together these used 53 vCPU-minutes."]}}